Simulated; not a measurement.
{"formula": "VMoRhIr", "space_group": "Pmmm", "property": "optical response and colour of a metal", "method": {"name": "r²SCAN", "program": "dft", "known_error": "In our tests on 21 metals, its reflectance near 633 nm missed the measured one by 4 percentage points in the median, but by 19 to 28 in copper, TiN and AuAl₂, and in an earlier test by 38 in VN."}, "notes": ["The spectrum is that of independent particles, without local fields or spin–orbit coupling. The free electrons' damping isn't calculated, but taken as 0.1 eV. The transitions between bands are smeared by 0.1 eV, and their lifetimes, which would smooth peaks and dips, are left out.", "A reflectance is a flat surface's at normal incidence, and the colour is that of its mirror reflection in daylight. They and ε are means over polarisations. The film is free-standing and has that mean ε, and the sunlight is AM1.5G. The sphere is far smaller than the wavelength, and a value for a range is a mean over photon energy.", "The lowest plasmon is taken as the first energy at which ε₁ rises through zero with an ε₂ under 2, or under 5 if that zero is sharp. The strongest peak of energy loss can lie far higher. Over 8 eV ε₁ often grazes zero, so the plasmon can be many eV wide, and another zero could have counted. Its energy hasn't been tested against measurement."], "structure": {"cell": {"a": 3.796, "b": 3.85, "c": 3.854}, "sites": [["V", "1a", 0, 0, 0], ["Mo", "1g", 0, 0.5, 0.5], ["Rh", "1f", 0.5, 0.5, 0], ["Ir", "1d", 0.5, 0, 0.5]], "relaxed_in": "r²SCAN", "starting_structure": "a calculated one from the Alexandria database"}, "values": {"unscreened_plasma_energy_of_free_electrons_eV": 7.26, "least_unscreened_plasma_energy_over_polarisations_eV": 7.13, "polarisation_of_plasmon_and_onset": "none, as they are those of the mean ε", "lowest_plasmon_eV": 12.54, "interband_onset_eV": null, "reflectance_percent": {"450 nm": 65, "550 nm": 66, "633 nm": 64, "650 nm": 63}, "permittivity_at_633_nm": {"ε1": 4.4, "ε2": 44}, "interband_ε2": {"0.5 eV": 37, "0.75 eV": 22, "1 eV": 25, "1.25 eV": 37, "1.5 eV": 36, "2 eV": 43, "3 eV": 28, "5 eV": 10}, "colour_CIELAB": {"L*": 85, "a*": -1, "b*": 0, "C*": 1}, "sunlight_absorbed_by_an_opaque_piece_percent": 33, "daylight_through_a_10_nm_film_percent": 9, "width_of_hyperbolic_range_eV": 0.0, "absorption_of_a_small_sphere_in_water_um2_per_um3": {"400 to 700 nm": 7.4, "700 to 1350 nm": 3.7}, "mean_interband_ε2_from_800_to_2500_nm": 31}, "ground_state": {"method": "r²SCAN", "program": "dft", "energy_above_hull_meV_per_atom": 43, "magnetic_order": "none"}, "notes_on_the_results": {"notes": ["The free electrons' plasma energy is 7.26 eV (7.2 along a, 7.1 along b and 7.4 along c). The mean ε₁ first rises through zero at 1.16 eV, but with an ε₂ of 38 that is too damped to count as a plasmon. The lowest zero that is sharp, or has little loss, is the plasmon at 12.54 eV.", "Up to 8 eV, the mean ε₂ of the transitions between bands has a local peak of 43 at 2.0 eV. It is already over 1 at 0.3 eV, the lowest energy that is looked at, so no onset is given. A clear window, in which it stays under 1 just above the plasmon, is looked for only where the plasmon lies under 5 eV.", "At 633 nm, depending on the polarisation, it reflects 61% along a, 66% along b and 65% along c, a contrast of 4 points by the unrounded values.", "The absorption of a small sphere of it in water has no strong, clear peak between 0.5 and 5 eV, but rises to 39 μm² per μm³ by 5 eV. The sphere's plasmon needs ε₁ near −3.5 and a small ε₂.", "From 1.07 eV to 1.31 eV, ε₁ is negative for one polarisation and positive for another, and that is the widest of several such stretches. But to count as hyperbolic it has to be larger in size than ε₂ in both, and no such range is 0.05 eV wide. Within that stretch it comes nearest at 1.24 eV, where ε is −2.2 + 29i along a, 3.3 + 45i along b and 0.80 + 46i along c."]}, "run_times": {"this_property": ["r²SCAN single point with independent-particle optics (4 atoms, 1,024 k-points, 71 bands, k·p interpolation between the k-points): 74 s on 4 vCPUs (AMD EPYC)."]}}